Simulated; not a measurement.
{"formula": "USe2Cl", "space_group": "Cmcm", "property": "Bader charges", "method": {"name": "r²SCAN+rVV10, with Bader's analysis of the density", "program": "our DFT code", "known_error": "In our tests on over 100 crystals, our DFT code's and VASP's mean charges of an element differed by 0.01 e in the median, and by about 0.3 e at most, in perchlorates, where our DFT code's match a calculation with all the electrons."}, "notes": ["A Bader charge is not an oxidation state: in a salt it's usually smaller, and in an alloy it also counts how the atoms share the space.", "Our own script averages the atoms' charges, and gives any maximum of the density on a bond between two like atoms of a non-metal or metalloid to those atoms.", "Electrons between the atoms, as in an electride, count as an atom's unless the density has a maximum there.", "The values leave out spin–orbit coupling.", "The remaining notes are on the crystal's structure and ground state.", "A partly filled 5f shell has several states in r²SCAN, and a calculation can end in one that is up to 0.1 eV per atom above the lowest, with another gap and another ranking of the magnetic orders.", "The ground state's moments on uranium are the spins alone, without the orbital moments that spin–orbit coupling brings. The real moments on uranium, and their order, may be quite different, or they may vanish.", "r²SCAN puts the filled 5f levels of uranium too high and the empty ones too low, which can close a gap.", "r²SCAN+rVV10 can give a metal moments that are too large, or that the real one lacks, and can choose the wrong order."], "caution": "The crystal's structure or ground state is in some doubt; see the notes after the results.", "structure": {"cell": {"a": 3.834, "b": 12.4, "c": 8.538}, "sites": [["U", "4c", 0, 0.2456, 0.25], ["Se", "8f", 0, 0.1443, 0.5659], ["Cl", "4c", 0, 0.5903, 0.25]], "relaxed_in": "r²SCAN+rVV10", "starting_structure": "a calculated one from the Alexandria database"}, "values": {"mean_charges_e": {"U": 2.04, "Se": -0.72, "Cl": -0.61}, "mean_basin_volumes_Å3": {"U": 18.7, "Se": 28.5, "Cl": 25.8}}, "ground_state": {"method": "r²SCAN+rVV10", "program": "our DFT code", "energy_above_hull_meV_per_atom": 126, "magnetic_order": "antiferromagnetic", "kind_of_order_is_decided_in_this_method": false}, "notes_on_the_results": {"notes": ["The remaining notes are on the crystal's structure and ground state.", "The magnetic order is undecided, since the lowest states are too close to rank with confidence."]}, "run_times": {"this_property": ["Our DFT code, r²SCAN+rVV10 single point with Bader charges (16 atoms, 216 k-points, spin-polarised): 46 s on 16 vCPUs (AMD EPYC)."]}}